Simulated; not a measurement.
{"reaction": "Mo(NMe2)6 + H2O → Mo(NMe2)5(OH) + HNMe2", "what": "Exchange of NMe2 in hexakis(dimethylamido)molybdenum with H2O, in the gas", "ligands": {"NMe2": "dimethylamido", "OH": "hydroxo"}, "about": "Each species is calculated as one uncharged molecule in vacuum, in its lowest form found, whatever its form in a real solid, liquid or vapour. Molecules are chosen to fill series, and some have never been made.", "series": ["Exchange of X in MoX6 with H2O, in the gas"], "method": {"program": "The DFT code, in Gaussian basis sets, with all electrons and scalar relativity (X2C).", "structures": "Shapes, conformers and spins were searched with the learned potential OrbMol-v2. The lowest few of each spin were then relaxed in PBE0-D3(BJ), which also gave the harmonic vibrations. That used x2c-TZVPPall on C and H, and the energies' basis on other atoms.", "energies": "Single points on those structures, each with a search for lower electronic states, in x2c-TZVPPall (quadruple zeta from K on) with added diffuse functions, and with no counterpoise correction. Open shells are unrestricted, and so is a singlet where that lowers it. Each species has the spin that is lowest in ωB97M-V, which is the main method. ωB97M(2) is a double hybrid.", "thermal_terms": "An ideal gas at 1 bar, of rigid rotors with PBE0-D3(BJ)'s unscaled harmonic vibrations. The entropy of modes under about 100 cm⁻¹ is damped by Grimme's formula. Only one conformer counts, so entropies and free energies of floppy molecules are rough. All the methods share these terms, and the spin–orbit shift.", "charges_and_bond_orders": "Intrinsic charges and spin populations come from the DFT code's own form of intrinsic atomic orbitals, and bond orders are Wiberg–Mayer indices in similar orbitals.", "spin_orbit_coupling": "Its shift is that of self-consistent two-component PBE0, in a triple-zeta basis with spin–orbit core potentials on heavy atoms. A light degenerate radical has its first-order lowering instead, and a free F, Cl or Br atom has its hydride's shift plus that lowering (an atom's from the DFT code's built-in PBE atom)."}, "check_against_measurements": "This reaction counts as unchecked, as the check had too few cases like it. On 30 measured exchange enthalpies (nearly all the mean, per ligand, of replacing all of a centre's halides, methyls or hydrides with HF or water), ωB97M-V is off by a mean of 5 kJ/mol (11%), and passes the marks that were set beforehand.", "check_of_the_search": "Of 139 random reactions that were searched again, with 2.5 times the effort and other random starts, 0 of 263 species and 2 of 32 saddles came out over 4 kJ/mol lower. The largest fall in a barrier was 41 kJ/mol (13%). The reaction enthalpies moved by a mean of 0.1 kJ/mol (0.04%). That leaves out 1 whose repeat hadn't ended.", "products_less_reactants": {"enthalpy_at_298_K_kJ_per_mol": {"ωB97M-V": -21.4, "PBE0-D3(BJ)": -15.7, "r²SCAN-D4": -21.3, "ωB97M(2)": -8.5}, "agreement": "The 4 values agree on its sign. They span 13 kJ/mol, or 60% of ωB97M-V's.", "its_parts_kJ_per_mol": {"ωB97M-V electronic energy": -24.6, "spin–orbit shift": 0.0, "PBE0-D3(BJ) zero-point energy": 6.0, "heating to 298 K": -2.8}, "PBE0-D3(BJ)_entropy_at_298_K_J_per_mol_K": 63, "ωB97M-V_Gibbs_energy_at_1_bar_kJ_per_mol": {"298 K": -40, "500 K": -52, "700 K": -63}, "D3(BJ)_dispersion's_part_of_PBE0's_value_kJ_per_mol": 24.7}, "barrier": {"path": "One step, in the reactant's spin, in which one molecule of the co-reactant binds to the centre, and passes a hydrogen to the leaving ligand's donor atom. No other mechanism was searched, and one may be faster. Any complex of the two reactants isn't calculated here. Where a Lewis acid meets a base such as NH3 or H2O, the barrier from their complex can be higher by 100 kJ/mol or more.", "search": "It's the lowest found in 48 tries with the learned potential OrbMol-v2, refined in PBE0-D3(BJ). Only the potential's own saddle, which lies close by, was followed downhill to both sides.", "check_against_measurements": "This kind of step is unchecked, as the check had no such case. A check on 9 measured activation energies (of β-hydride elimination from alkyls of B, Al and Ga, and of the decay of SiH4, Si2H6 and GeH4) missed its marks, as only 5 gave a saddle in PBE0. With ωB97M-V added for such saddles, 9 of the same cases give one, and ωB97M-V is off by a mean of 10 kJ/mol (6.3%), and most on Si2H6, whose saddle lies under its products. Its changes between like molecules are 83% off, and too few are clear for a verdict.", "from_the_separate_reactants_to_the_saddle_without_tunnelling": {"enthalpy_at_298_K_kJ_per_mol": {"ωB97M-V": 188.2, "PBE0-D3(BJ)": 189.6, "r²SCAN-D4": 169.4, "ωB97M(2)": 184.8}, "agreement": "The 4 values agree on its sign. They span 20 kJ/mol, or 11% of ωB97M-V's.", "its_parts_kJ_per_mol": {"ωB97M-V electronic energy": 186.7, "spin–orbit shift": 0.0, "PBE0-D3(BJ) zero-point energy": 10.2, "heating to 298 K": -8.6}, "PBE0-D3(BJ)_entropy_at_298_K_J_per_mol_K": -158, "ωB97M-V_Gibbs_energy_at_1_bar_kJ_per_mol": {"298 K": 235, "500 K": 268, "700 K": 299}, "D3(BJ)_dispersion's_part_of_PBE0's_value_kJ_per_mol": -15.5}, "saddle_in_PBE0-D3(BJ)": {"imaginary_wavenumber_cm⁻¹": 263, "breaking": [{"bond": "O–H", "length_Å": 1.28, "order": 0.33}, {"bond": "Mo–N", "length_Å": 2.392, "order": 0.37}], "forming": [{"bond": "N–H", "length_Å": 1.15, "order": 0.53}, {"bond": "Mo–O", "length_Å": 2.572, "order": 0.28}], "moving_hydrogen's_intrinsic_charge_e": 0.32, "centre's_intrinsic_charge_e": 1.5, "atoms_Å": "Mo 0.000 0.000 0.000; C -0.786 -2.975 0.351; N -0.590 -1.861 -0.563; C -0.704 -2.386 -1.899; H -0.269 -3.866 -0.033; H -1.849 -3.217 0.440; H -0.422 -2.761 1.349; H -0.866 -1.604 -2.629; H -1.550 -3.083 -1.949; H 0.186 -2.959 -2.206; C -2.926 0.322 -0.783; N -1.711 0.991 -0.375; C -1.940 2.413 -0.362; H -3.752 0.541 -0.088; H -2.780 -0.753 -0.819; H -3.261 0.677 -1.769; H -2.789 2.664 0.290; H -1.058 2.939 -0.010; H -2.202 2.793 -1.362; C 1.664 -0.301 -2.526; N 0.428 0.148 -1.930; C -0.383 0.729 -2.976; H 2.208 0.546 -2.969; H 2.307 -0.779 -1.798; H 1.463 -1.008 -3.343; H 0.189 1.462 -3.560; H -1.266 1.210 -2.574; H -0.703 -0.036 -3.697; C -0.734 1.615 2.915; N -0.030 0.479 2.344; C 0.914 -0.078 3.288; H -1.427 2.029 2.186; H -0.061 2.413 3.237; H -1.311 1.302 3.796; H 1.308 -1.020 2.909; H 0.425 -0.273 4.252; H 1.762 0.590 3.488; C 2.961 -0.252 0.895; N 1.773 -0.915 0.408; C 2.159 -2.285 0.148; H 3.450 -0.848 1.677; H 2.756 0.728 1.297; H 3.696 -0.141 0.084; H 2.229 -2.863 1.080; H 1.465 -2.787 -0.513; H 3.156 -2.322 -0.312; C 1.308 2.617 -1.089; N 0.960 1.842 0.083; C 1.536 2.578 1.188; H 0.642 2.437 -1.922; H 1.259 3.690 -0.863; H 2.338 2.419 -1.420; H 0.981 3.510 1.372; H 1.554 2.013 2.108; H 2.568 2.881 0.956; O -1.758 -0.995 1.592; H -0.881 -0.280 2.189; H -2.510 -0.420 1.453"}}, "rates": {"method": "Transition-state theory for this one path, with no tunnelling or recrossing, for a free precursor molecule in 100 Pa of the co-reactant. It's capped where the step or its reverse would outrun the collisions of hard spheres 5 Å across. Where the two bind by over about 90 kJ/mol, most of the precursor can be held as their complex, and reacts more slowly than this. It's the forward rate alone, in the high-pressure limit, so a small molecule at a reactor's pressure can be far slower, and a surface far faster. The rates aren't checked against measurements, and an error of 10 kJ/mol changes one 8-fold at 300 °C. The methods share their entropies, whose error can be tenfold too, and isn't in the spread.", "200 °C": {"log10_of_the_rate_per_s": {"ωB97M-V": -19.1, "PBE0-D3(BJ)": -19.2, "r²SCAN-D4": -17.0, "ωB97M(2)": -18.7}, "spread_across_methods_in_powers_of_ten": 2.2, "in_ωB97M-V": {"set_by": "the saddle", "ΔH_kJ_per_mol": 187, "log10_of_the_prefactor_of_exp(−ΔH/RT)_per_s": 1.6}}, "300 °C": {"log10_of_the_rate_per_s": {"ωB97M-V": -15.4, "PBE0-D3(BJ)": -15.5, "r²SCAN-D4": -13.7, "ωB97M(2)": -15.1}, "spread_across_methods_in_powers_of_ten": 1.8, "in_ωB97M-V": {"set_by": "the saddle", "ΔH_kJ_per_mol": 187, "log10_of_the_prefactor_of_exp(−ΔH/RT)_per_s": 1.7}}, "400 °C": {"log10_of_the_rate_per_s": {"ωB97M-V": -12.7, "PBE0-D3(BJ)": -12.9, "r²SCAN-D4": -11.3, "ωB97M(2)": -12.5}, "spread_across_methods_in_powers_of_ten": 1.6, "in_ωB97M-V": {"set_by": "the saddle", "ΔH_kJ_per_mol": 188, "log10_of_the_prefactor_of_exp(−ΔH/RT)_per_s": 1.8}}}, "species": [{"species": "Mo(NMe2)6", "name": "hexakis(dimethylamido)molybdenum", "formula": "C12H36MoN6", "spin": "singlet", "starts_relaxed": {"by the learned potential": 48, "by DFT, until clearly higher": 1}, "in_PBE0-D3(BJ)": {"bonds_to_the_centre": [{"ligand": "NMe2", "count": 6, "distances_Å": {"Mo–N": 2.02}, "bond_order": 0.85, "relaxed_force_constant_N_per_m": 261, "ligand's_intrinsic_charge_e": -0.25}], "angles_degrees": {"N–Mo–N": [90, 180]}, "centre's_charge_e": {"intrinsic": 1.5, "Bader": 2.44}, "dipole_moment_D": 0.0, "highest_filled_level_eV": -5.58, "orbital_gap_eV": 3.99, "zero_point_energy_kJ_per_mol": 1297.7, "entropy_at_298_K_J_per_mol_K": 705, "strongest_harmonic_infrared_bands_[cm⁻¹,km/mol]": [[548, 362], [989, 931], [1248, 194], [2967, 1962], [2995, 505]], "atoms_Å": "Mo 0.000 0.000 0.000; C -1.399 -2.573 1.012; N -0.885 -1.813 -0.103; C -1.116 -2.580 -1.304; H -0.907 -3.554 1.083; H -2.473 -2.778 0.890; H -1.252 -2.044 1.947; H -0.747 -2.058 -2.179; H -2.188 -2.785 -1.443; H -0.622 -3.562 -1.247; C -3.068 0.218 -0.375; N -1.800 0.891 -0.222; C -2.046 2.313 -0.255; H -3.767 0.504 0.426; H -2.945 -0.859 -0.359; H -3.555 0.502 -1.320; H -2.739 2.613 0.546; H -1.124 2.872 -0.143; H -2.524 2.610 -1.200; C 1.386 -0.522 -2.722; N 0.244 -0.006 -2.006; C -0.693 0.505 -2.978; H 1.858 0.263 -3.333; H 2.128 -0.923 -2.040; H 1.088 -1.316 -3.423; H -0.235 1.296 -3.591; H -1.576 0.909 -2.496; H -1.005 -0.283 -3.680; C -1.385 0.523 2.722; N -0.244 0.006 2.005; C 0.693 -0.506 2.977; H -2.128 0.923 2.039; H -1.087 1.318 3.421; H -1.857 -0.261 3.333; H 1.576 -0.909 2.495; H 0.235 -1.297 3.590; H 1.005 0.282 3.680; C 3.068 -0.219 0.373; N 1.800 -0.891 0.221; C 2.046 -2.313 0.256; H 3.554 -0.500 1.319; H 2.945 0.858 0.354; H 3.767 -0.507 -0.427; H 2.527 -2.609 1.201; H 1.124 -2.873 0.146; H 2.737 -2.615 -0.546; C 1.397 2.573 -1.012; N 0.885 1.813 0.103; C 1.118 2.580 1.304; H 1.249 2.044 -1.947; H 0.904 3.555 -1.082; H 2.472 2.779 -0.891; H 0.623 3.561 1.250; H 0.752 2.056 2.181; H 2.190 2.786 1.441"}}, {"species": "H2O", "name": "water", "formula": "H2O", "smiles": "O", "spin": "singlet"}, {"species": "Mo(NMe2)5(OH)", "name": "pentakis(dimethylamido)(hydroxo)molybdenum", "formula": "C10H31MoN5O", "spin": "singlet", "starts_relaxed": {"by the learned potential": 48, "by DFT, until clearly higher": 1}, "in_PBE0-D3(BJ)": {"bonds_to_the_centre": [{"ligand": "NMe2", "count": 3, "distances_Å": {"Mo–N": 2.01}, "bond_order": 0.86, "relaxed_force_constant_N_per_m": 268, "ligand's_intrinsic_charge_e": -0.24}, {"ligand": "NMe2", "count": 1, "distances_Å": {"Mo–N": 1.978}, "bond_order": 1.0, "relaxed_force_constant_N_per_m": 296, "ligand's_intrinsic_charge_e": -0.18}, {"ligand": "NMe2", "count": 1, "distances_Å": {"Mo–N": 2.033}, "bond_order": 0.81, "relaxed_force_constant_N_per_m": 245, "ligand's_intrinsic_charge_e": -0.28}, {"ligand": "OH", "count": 1, "distances_Å": {"Mo–O": 1.977}, "bond_order": 0.7, "relaxed_force_constant_N_per_m": 247, "ligand's_intrinsic_charge_e": -0.44}], "angles_degrees": {"N–Mo–N": [90, 92, 94, 173, 177], "N–Mo–O": [85, 88, 180]}, "centre's_charge_e": {"intrinsic": 1.57, "Bader": 2.51}, "dipole_moment_D": 1.92, "highest_filled_level_eV": -5.52, "orbital_gap_eV": 3.72, "zero_point_energy_kJ_per_mol": 1117.3, "entropy_at_298_K_J_per_mol_K": 685, "strongest_harmonic_infrared_bands_[cm⁻¹,km/mol]": [[559, 396], [993, 594], [2971, 550], [2981, 408], [2993, 250]], "atoms_Å": "Mo 0.000 0.000 0.000; C 0.873 2.810 -0.941; N 1.214 1.424 -0.734; C 2.583 1.219 -1.144; H 1.546 3.472 -0.376; H -0.148 3.016 -0.633; H 0.984 3.090 -1.999; H 3.272 1.817 -0.529; H 2.851 0.169 -1.062; H 2.731 1.546 -2.183; C -2.534 -1.448 1.009; N -1.120 -1.500 0.732; C -0.632 -2.818 1.070; H -2.940 -0.462 0.807; H -2.742 -1.705 2.059; H -3.083 -2.182 0.401; H -0.712 -2.999 2.152; H -1.234 -3.595 0.579; H 0.404 -2.930 0.763; C -2.451 1.438 -1.106; N -1.545 1.235 0.004; C -1.956 2.081 1.103; H -3.487 1.230 -0.805; H -2.426 2.485 -1.440; H -2.185 0.791 -1.936; H -1.267 1.976 1.936; H -1.989 3.134 0.792; H -2.970 1.822 1.435; C 0.103 -0.153 3.091; N 0.534 0.522 1.891; C 1.634 1.390 2.231; H -0.797 -0.733 2.916; H 0.879 -0.831 3.480; H -0.100 0.572 3.893; H 1.365 2.059 3.061; H 1.935 1.992 1.380; H 2.512 0.817 2.572; C 0.272 -0.118 -3.057; N -0.337 -0.663 -1.866; C -0.872 -1.966 -2.179; H 1.179 -0.675 -3.331; H -0.415 -0.192 -3.910; H 0.541 0.925 -2.918; H -1.442 -1.940 -3.117; H -0.063 -2.699 -2.315; H -1.519 -2.324 -1.385; O 1.542 -1.237 -0.014; H 2.040 -1.216 0.806"}}, {"species": "HNMe2", "name": "dimethylamine", "formula": "C2H7N", "smiles": "CNC", "spin": "singlet"}], "run_times": ["search over shapes, conformers and spins, with the learned potential OrbMol-v2, 4 runs (3 to 55 atoms): 13 to 996 s each on 4 vCPUs (AMD EPYC).", "PBE0-D3(BJ) relaxations and vibrations, in the DFT code, 2 runs (48 to 55 atoms): 929 to 1,034 s each on 32 vCPUs (AMD EPYC).", "single points in four functionals, with PBE0's charges and bond orders, in the DFT code, 3 runs (48 to 58 atoms): 374 to 782 s each on 32 vCPUs (AMD EPYC).", "PBE0-D3(BJ) relaxations and vibrations, in the DFT code, 2 runs (3 to 10 atoms): 7 to 17 s each on 4 vCPUs (AMD EPYC).", "single points in four functionals, with PBE0's charges and bond orders, in the DFT code, 2 runs (3 to 10 atoms): 13 to 28 s each on 4 vCPUs (AMD EPYC).", "PBE0 single points without and with spin–orbit coupling, in the DFT code, 3 runs (48 to 58 atoms): 72 to 89 s each on 16 vCPUs (AMD EPYC).", "PBE0 single points without and with spin–orbit coupling, in the DFT code, 2 runs (3 to 10 atoms): 3 to 4 s each on 4 vCPUs (AMD EPYC).", "search for the saddle point, with the learned potential OrbMol-v2 (58 atoms): 5,475 s on 4 vCPUs (AMD EPYC).", "PBE0-D3(BJ) saddle search and vibrations, in the DFT code (58 atoms): 855 s on 32 vCPUs (AMD EPYC)."]}